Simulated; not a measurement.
{"formula": "MnHf4N5", "space_group": "I4/m", "property": "magnetic ground state among collinear orders", "method": {"name": "r²SCAN", "program": "dft", "known_error": "On metals of V to Ni other than oxides and halides in our tests, it told rightly whether a magnet has a net moment or is an antiferromagnet in 82 of 96, made strong magnets' net moments 14% too large on average, and gave moments to 13 of 22 that have no magnetic order. Its competing phases and elements may have used any of our builds. Put on one zero, their energies agreed within 0.13 meV per atom in nine of ten, but about one magnetic run in fifty ended in another state."}, "notes": ["The moments are spins alone, and a site's is that within a sphere whose radius is about 0.4 of its atom's shortest bond.", "A label such as N2 counts that element's sites, in the structure's order.", "The values with spin–orbit coupling rest on a further run, with no atom moved and the spins started along c. All the others leave it out.", "Plain r²SCAN's moments in the antiferromagnetic metals that we tested were about right where the measured ones are large, but 1 to 2 μB too high where those are about 2 μB or less. Plain r²SCAN also gives moments, small or large, to many metals that have no magnetic order."], "caution": "Some of these results are doubtful; see the notes after them.", "structure": {"cell": {"a": 7.14, "c": 4.492}, "sites": [["Mn", "2a", 0, 0, 0], ["Hf", "8h", 0.2016, 0.3932, 0], ["N", "2b", 0, 0, 0.5], ["N", "8h", 0.0991, 0.6943, 0]], "relaxed_in": "r²SCAN", "starting_structure": "a calculated one from the Alexandria database"}, "values": {"magnetic_order": "antiferromagnetic", "kind_of_order_is_decided_in_this_method": true, "net_moment_μB_per_formula_unit": 0.0, "site_moments_μB": {"Mn": [3.94, -3.94], "N2": [0.05, -0.05]}, "with_spin_orbit": {"sizes_of_spin_moments_μB": {"Mn": 3.94}}, "without_it_on_the_same_k_points": {"sizes_of_spin_moments_μB": {"Mn": 3.94}}, "list_of_orders": [{"order": "the ground state's order (spins opposed in all of the Mn–Mn pairs at 4.49 Å, half at 5.53 Å and all at 7.15 Å)", "energy_meV_per_magnetic_atom": -49}, {"order": "spins opposed in none of the Mn–Mn pairs at 4.49 Å, half at 5.53 Å and all at 7.15 Å", "energy_meV_per_magnetic_atom": -36}, {"order": "spins opposed in none of the Mn–Mn pairs at 4.49 Å, all at 5.53 Å and none at 7.15 Å", "energy_meV_per_magnetic_atom": -28}, {"order": "spins opposed in all of the Mn–Mn pairs at 4.49 Å, half at 5.53 Å and half at 7.15 Å", "energy_meV_per_magnetic_atom": -25}, {"order": "parallel spins", "energy_meV_per_magnetic_atom": 0}]}, "ground_state": {"method": "r²SCAN", "program": "dft", "energy_above_hull_meV_per_atom": 21}, "notes_on_the_results": {"notes": ["By their coarse meshes of k-points, the list's energies can be several meV off.", "Spins are opposed in all of the Mn–Mn pairs at 4.49 Å and in half at 5.53 Å. The spins form (111) layers 1.7 Å apart, two up and two down. The pairs that N bridges at over 140° are Mn–N–Mn at 4.49 Å (180°), all opposed.", "This is the lowest state found from ten collinear starts. The list's distances and energies, per Mn, are from rougher runs with fewer k-points, on the structure relaxed from parallel spins. With the two compared states relaxed and with the full k-points, this state lies 45 meV per Mn below parallel spins. The list leaves out further states, from −16.3 up.", "The ground state's bands, in r²SCAN, touch or overlap only slightly, and that functional can close a real gap."]}}